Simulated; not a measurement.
{"formula": "Bi2MgS4", "space_group": "C2/m", "property": "refractive index and optical absorption", "method": {"name": "r²SCAN by independent particles, moved to HSE06's gap, without excitons, local fields, phonons or spin–orbit coupling", "program": "dft", "known_error": "In our tests on 54 crystals with direct gaps over 1.2 eV, it missed the refractive index measured below the gap by 3% on average, while Abbe numbers were about a quarter too high, and absorption near the edge was often only half the measured."}, "notes": ["If p, d or f levels of Bi form a band edge, spin–orbit coupling mixes them, which can brighten a weak or forbidden transition, though not one that parity forbids, and can shrink the spread between polarisations.", "The onsets share the error of HSE06's gap. In our tests on 56 compounds of Tl, Pb or Bi, HSE06 without spin–orbit coupling missed the measured gap by 0.5 eV on average, and was usually too wide.", "Coordinates of k are in the reciprocal axes of the conventional cell.", "The remaining notes are on the crystal's structure and ground state.", "Without spin–orbit coupling, the gap in r²SCAN of a compound of Pb, Bi or Po can be far wider than the real one, as it is in PbTe and Bi₂Te₃.", "With spin–orbit coupling a gap in r²SCAN is usually too narrow, so it needn't be nearer the real one than the gap without."], "caution": "Some of these results are doubtful; see the notes after them.", "values": {"refractive_index_at_long_wavelengths": 2.93, "electronic_permittivity": 8.56, "refractive_index_at_589_nm": 3.27, "refractive_index_at_589_nm_by_polarisation": {"nearly perpendicular to the ab plane": 3.17, "at 9° from a": 3.25, "along b": 3.39}, "birefringence_at_long_wavelengths": 0.169, "birefringence_at_589_nm": 0.219, "abbe_number": null, "onset_of_direct_absorption_at_1_per_μm_eV": 2.51, "onset_above_band_gap_eV": 0.18, "onset_of_direct_absorption_at_10_per_μm_eV": 2.94, "direct_absorption_at_589_nm_per_μm": 0, "efficiency_of_an_ideal_solar_cell_0.5_μm_thick_by_direct_absorption_percent": 11.2}, "structure": {"cell": {"a": 12.774, "b": 3.919, "c": 15.033, "beta": 114.83}, "sites": [["Bi", "4i", 0.222, 0, 0.37], ["Bi", "4i", 0.3532, 0, 0.1367], ["Mg", "2a", 0, 0, 0], ["Mg", "2c", 0, 0, 0.5], ["S", "4i", 0.0099, 0, 0.1717], ["S", "4i", 0.1659, 0, 0.6766], ["S", "4i", 0.3441, 0, 0.9605], ["S", "4i", 0.3936, 0, 0.5476]], "relaxed_in": "r²SCAN", "starting_structure": "a calculated one from the Open Quantum Materials Database"}, "ground_state": {"method": "r²SCAN", "program": "dft", "energy_above_hull_meV_per_atom": 0, "magnetic_order": "none"}, "notes_on_the_results": {"notes": ["Every transition is moved up by 0.34 eV, which makes the least direct gap 2.46 eV, as in HSE06. The band gap in HSE06 is 2.33 eV, and without phonons nothing is absorbed between the two.", "The transition across r²SCAN's least direct gap, at a point near k = (0.66, 0, −0.07), is weak: its Kane energy 2|p|²/m is 0.90 eV, as a mean over polarisations. The first transition at that point whose mean Kane energy is 1 eV or more lies 0.81 eV higher.", "Some polarisation reaches 1 per μm at 2.47 eV, and at 2.74 eV all of them do, a spread of 0.28 eV. The first polarisation lies at 11° from a and the last along b, 90° apart.", "Up to 9 eV, the mean ε₂, smoothed, has a peak of 17 at 4.4 eV.", "The mean index rises by 0.4081 from 656 to 486 nm, for an Abbe number of 5.6, which doesn't count, since the crystal absorbs at or near those wavelengths.", "Sunlight (AM1.5G) offers 8.5 mA/cm² above the band gap of 2.33 eV, of which a film 500 nm thick on a mirror, with no reflection at its front, absorbs 6.0 by direct transitions. With only the radiative loss of a perfect absorber with that gap, a film's efficiency would be 11.2%.", "Spin–orbit coupling, which is left out, narrows the least direct gap by 0.55 eV, and may move the onsets by as much. The absorption at 589 nm could then be much stronger. A solar cell's efficiency could be far from this one."]}, "run_times": {"this_property": ["HSE06 single point with band energies (14 atoms, 36 k-points, bands at 8 k-points): 33 s on 16 vCPUs (AMD EPYC).", "r²SCAN single point with independent-particle optics, 2 runs (14 atoms, 64 k-points): 21 s (1 k-point for the optics, 25 empty bands) and 6.4 min (63 empty bands) on 4 vCPUs (AMD EPYC).", "Together these used 36 vCPU-minutes."]}}